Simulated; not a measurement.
{"formula": "Ca2Y5Fe2", "space_group": "Cmce", "property": "electric field gradients and quadrupole couplings", "method": {"name": "r²SCAN", "program": "dft", "known_error": "In our tests on 74 crystals, none a known magnet or with a U, 83 quadrupole couplings lay typically 10% from the measured ones, but small ones can be far off, and in four salts with nearly degenerate d orbitals Fe's Mössbauer splittings were mostly 1.6 to 3 times too large."}, "notes": ["The gradients are for atoms at rest. Vzz is the tensor's principal value of largest size. A coupling is the size of eQVzz/h, for the isotope's tabulated quadrupole moment Q (Stone, IAEA, INDC(NDS)-0833, 2021). A site's number counts its element's sites in the structure's order.", "The remaining notes are on the crystal's structure and ground state.", "r²SCAN puts the magnetic metals Cr, Fe and Co too low in energy beside many of their compounds, so one that has been made can seem unstable, most of all where that element is among its competing phases.", "r²SCAN can give a metal moments that are too large, or that the real one lacks, and can choose the wrong order."], "caution": "Some of these results are doubtful; see the notes after them.", "values": {"sites": {"Ca": {"Vzz_1e21_V_per_m2": -1.71, "asymmetry": 0.16, "isotope": "43Ca", "quadrupole_coupling_size_MHz": 1.68, "highest_NQR_line_MHz": 0.36}, "Y1": {"Vzz_1e21_V_per_m2": 4.82, "asymmetry": 0.19}, "Y2": {"Vzz_1e21_V_per_m2": -3.93, "asymmetry": 0.4}, "Fe": {"Vzz_1e21_V_per_m2": -3.74, "asymmetry": 0.25}}}, "structure": {"cell": {"a": 20.384, "b": 7.392, "c": 7.365}, "sites": [["Ca", "8d", 0.2328, 0, 0], ["Y", "4a", 0, 0, 0], ["Y", "16g", 0.1003, 0.1825, 0.3188], ["Fe", "8f", 0, 0.1074, 0.6074]], "relaxed_in": "r²SCAN", "starting_structure": "a calculated one from the Alexandria database"}, "ground_state": {"method": "r²SCAN", "program": "dft", "energy_above_hull_meV_per_atom": 117, "magnetic_order": "antiferromagnetic"}, "notes_on_the_results": {"notes": ["At Y1, Y2 and Fe, a coarser mesh of k-points may change the gradient by up to a quarter, or by 0.04 × 10²¹ V/m² where it is small.", "The gradients are those of the magnetic state, whose order, uneven filling of the orbitals or slight distortion can give a site a gradient or an asymmetry that the structure's symmetry forbids. Where it makes a site's atoms differ, the largest is given. Vzz runs from −3.93 to −2.64 at Y2 and from −3.74 to +2.44 at Fe. An NQR line leaves out the hyperfine field of that order, which would split it.", "The remaining notes are on the crystal's structure and ground state.", "In its magnetic order, a distortion strains the crystal by up to 0.8% and shifts atoms by up to 0.06 Å, which is averaged out in the structure that is given."]}, "run_times": {"this_property": ["r²SCAN single point with electric field gradients (36 atoms, 96 k-points, spin-polarised): 27 min on 16 vCPUs (Intel Xeon).", "r²SCAN single point with electric field gradients (36 atoms, 48 k-points, spin-polarised): 65 min on 32 vCPUs (Intel Xeon).", "r²SCAN single point with electric field gradients, with its SCF unconverged (36 atoms, 48 k-points, spin-polarised): 28 min on 16 vCPUs (Intel Xeon).", "Together these used 50 vCPU-hours."]}}